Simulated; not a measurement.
{"formula": "Li4CdSn2S7", "space_group": "Cc", "property": "orbital make-up of the electronic states", "method": {"name": "r²SCAN, with Löwdin's projections of the states", "program": "our DFT code", "known_error": "In our tests on 61 crystals, our DFT code and VASP agreed within 0.05 eV on a centre and 1 point on a share nine times in ten, but another choice of orbitals often changes a share by 10 to 60% of itself, and typically moves a centre by 0.1 eV, or by 0.3 for an early metal's d and 0.7 for a metal's p."}, "notes": ["Our DFT code projects the states on free atoms' orbitals, made orthogonal by Löwdin's method, and our own script averages over energy, so counts and shares are approximate.", "A shell's centre is the mean energy of the middle 80% of its filled states, over all its element's atoms, and its marks are the means around their 10% and 90% points. Its count includes its share of the bonds, so a formally empty shell has one too.", "In our tests against measurement (in arXiv:1505.05245 and arXiv:2007.11150), r²SCAN put the d states of Zn and Cd 1.6 to 3.2 eV too high.", "Energies are from the valence-band top, and states are counted down to −17 eV. A shell may have gaps between its marks, so its centre is a mean and needn't be a level. Weight in a distant band can pull a mark far out, and the centre too.", "The shares of the highest filled and the lowest empty state are means over any states that are degenerate with them. Those within 0.3 eV can differ, since a flatter band nearby can outweigh that state.", "The rest of the states lies in shells that aren't named, such as most elements' outer s, or in no orbital, as between the atoms. At the lowest empty state it is so large that the named shells are a poor description. Most metals' empty p shells aren't projected on, so their neighbours' counts and shares take in part of that weight.", "These states are calculated without spin–orbit coupling, which would split Sn 5p.", "The remaining notes are on the crystal's structure and ground state.", "The gap in r²SCAN is typically 20 to 30% too narrow, by our tests."], "values": {"filled_shells": {"Cd 4d": {"electrons_per_atom": 10.0, "centre_eV": -7.24, "lower_mark_eV": -7.4, "upper_mark_eV": -6.9}, "Sn 5s": {"electrons_per_atom": 1.2, "centre_eV": -7.76, "lower_mark_eV": -12.8, "upper_mark_eV": -5.5}, "Sn 5p": {"electrons_per_atom": 2.0, "centre_eV": null, "lower_mark_eV": null, "upper_mark_eV": -2.0}, "S 3p": {"electrons_per_atom": 4.9, "centre_eV": -1.52, "lower_mark_eV": -3.9, "upper_mark_eV": -0.4}}, "shares_within_0.3_eV_of_the_valence_band_top_percent": {"S 3p": 97, "Cd 4d": 1, "the rest": 2}, "shares_within_0.3_eV_of_the_conduction_band_bottom_percent": {"S 3p": 36, "Sn 5s": 23, "Sn 5p": 3, "the rest": 38}, "shares_of_the_highest_filled_state_percent": {"S 3p": 97, "Cd 4d": 1, "the rest": 2}, "shares_of_the_lowest_empty_state_percent": {"S 3p": 30, "Sn 5s": 21, "Sn 5p": 2, "the rest": 48}}, "structure": {"cell": {"a": 17.572, "b": 6.957, "c": 10.38, "beta": 93.8}, "sites": [["Li", "4a", 0, 0.1595, 0], ["Li", "4a", 0.0677, 0.3175, 0.3545], ["Li", "4a", 0.2106, 0.3287, 0.07], ["Li", "4a", 0.3565, 0.3301, 0.7791], ["Cd", "4a", 0.2831, 0.1538, 0.4203], ["Sn", "4a", 0.1416, 0.1594, 0.701], ["Sn", "4a", 0.4269, 0.173, 0.1308], ["S", "4a", 0.0356, 0.3339, 0.7957], ["S", "4a", 0.1062, 0.1631, 0.1608], ["S", "4a", 0.1744, 0.3399, 0.5159], ["S", "4a", 0.2439, 0.1901, 0.8658], ["S", "4a", 0.3232, 0.3361, 0.2227], ["S", "4a", 0.3962, 0.1575, 0.5885], ["S", "4a", 0.461, 0.3361, 0.9443]], "relaxed_in": "r²SCAN", "starting_structure": "a calculated one from the Open Quantum Materials Database"}, "ground_state": {"method": "r²SCAN", "program": "our DFT code", "energy_above_hull_meV_per_atom": 0, "magnetic_order": "none"}, "notes_on_the_results": {"notes": ["Part of Sn 5p lies far down, among the s bands, which pull its lower mark down to −11.7 eV, and can pull its centre too, which comes out at −5.07 eV, so neither is given as a value."]}, "run_times": {"this_property": ["Our DFT code, r²SCAN single point with density of states (28 atoms, 48 k-points, 486-point k-mesh for the density of states): 5.0 min on 16 vCPUs (Intel Xeon)."]}}